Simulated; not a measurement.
{"formula": "Cd5TeS4", "space_group": "I-4m2", "property": "point defect", "of": {"defect": "Eu on Cd's site", "site": ["Cd", "2a", 0, 0, 0]}, "method": {"name": "HSE06 supercell at one k-point, with the atoms held where r²SCAN+rVV10 left them after a search in PBEsol, and corrected for its size", "program": "VASP 6.6.1, with our DFT code for the band gap and the permittivities, and pydefect 0.10.1 for the correction", "known_error": "Levels of a 4f shell weren't checked against measurement, but in r²SCAN Eu's lay 1.1 and 2.9 eV nearer the valence band, in two crystals, than an empirical model of spectra puts them."}, "notes": ["Each charge's spin was set by Hund's rule.", "The remaining notes are on the crystal's structure and ground state.", "Without spin–orbit coupling, a narrow gap in r²SCAN+rVV10 of a compound of Sb, Te, Hg or Tl can be too wide as well as too narrow.", "With spin–orbit coupling a gap in r²SCAN+rVV10 is usually too narrow, so it needn't be nearer the real one than the gap without."], "caution": "Some of these results are doubtful; see the notes after them.", "values": {"stable_charges": null, "transition_levels": null}, "structure": {"cell": {"a": 4.256, "c": 29.538}, "sites": [["Cd", "2a", 0, 0, 0], ["Cd", "4e", 0, 0, 0.1896], ["Cd", "4e", 0, 0, 0.4056], ["Te", "2c", 0, 0.5, 0.25], ["S", "4f", 0, 0.5, 0.0472], ["S", "4f", 0, 0.5, 0.6418]], "relaxed_in": "r²SCAN+rVV10", "starting_structure": "a calculated one from the Materials Project"}, "ground_state": {"method": "r²SCAN+rVV10", "program": "our DFT code", "energy_above_hull_meV_per_atom": 23, "magnetic_order": "none"}, "notes_on_the_results": {"notes": ["Charges from +1 to −1 were calculated, in a supercell of 50 atoms whose images lie 9.5 Å apart. There, at one mean-value k-point, away from Γ, VASP relaxed eleven defect structures with PBEsol, and then, with r²SCAN+rVV10, the best at each charge that the defect held. A relaxation stops, often at its first step in the second functional, once it is predicted to gain under 4 meV more in the first or 8 meV in the second, and that gain is counted. One that runs out of steps may have up to 50 meV left. The size correction (after Kumagai and Oba) uses a static permittivity of 9.4 to 9.6 by axis. Of three sites it is on the one that is lowest at a charge of +1, by 0.01 and 0.45 eV in PBEsol. Its other charges were started only there, and on another site its levels may differ.", "VASP then ran HSE06 on two of the defect's structures and on the perfect cell, with the atoms held. Those are the states that were stable in r²SCAN or might become so, with any other spin that lay lowest in PBEsol but that neither of the two could hold, and the hybrid hasn't tested any other charge. The valence-band top is the perfect cell's highest level, moved by r²SCAN's step from its k-point to the true top, and the gap of 1.4 eV is HSE06's by our DFT code. These values leave out spin–orbit coupling, which narrows the ground state's gap by 0.15 eV.", "Its levels in HSE06 aren't settled, since not every run finished soundly.", "Counting from the valence-band top, the study from r²SCAN+rVV10's energies, in the same gap, has (+1/0) at 0.46 eV.", "These further numbers aren't settled. HSE06 has only a state at a charge of 0, and so no level.", "The remaining notes are on the crystal's structure and ground state.", "Learned potentials relaxed some other structures of this formula and put them higher, and DFT didn't calculate them, so one may still be lower."]}, "run_times": {"this_property": ["Our DFT code, r²SCAN single point, 2 runs (10 atoms): 16 s (49 k-points) and 19 s (144 k-points) on 4 vCPUs.", "Our DFT code, r²SCAN single point with band energies, 2 runs (10 atoms, 100 k-points): 25 s (bands at 16 k-points) and 37 s (bands at 75 k-points) on 4 vCPUs (AMD EPYC).", "Our DFT code, HSE06 single point with band energies (10 atoms, 81 k-points, bands at 1 k-point): 1.8 min on 16 vCPUs (Intel Xeon).", "Our DFT code, r²SCAN single point with band energies (10 atoms, 81 k-points, bands at 4 k-points): 7 s on 4 vCPUs (AMD EPYC 9R45).", "Our DFT code, r²SCAN DFPT Γ-point phonons, permittivity and Born charges with their ground state (10 atoms, 100 k-points, 675-point k-mesh for the density and further k-points of its own for the field's response): 9 s on one H100 GPU.", "pydefect, finite-size charge corrections, 10 runs: 2 to 3 s each on 4 vCPUs, summing to 23 s.", "Its runs, timed or not, include those on the perfect crystal, and the semilocal search for the defect's structures."]}}